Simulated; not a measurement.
{"material": "amorphous SiO₂/largely crystalline HfO₂ with an oxide layer of 50% Mg and 50% Ti", "family": "dipole layers between amorphous silica and largely crystalline hafnia", "design": {"dopant": "Mg", "codopant": "Ti", "share": 50}, "added_cations_1e14_per_cm2": {"Mg": 3.63, "Ti": 3.63}, "method": "Learned potentials made this structure. NEP89 quenched the two films, and PET-MAD relaxed them, and then, with every mass set to 25 u, melted the middle of the stack at 5000 K, held it at 3200 K for 4.5 ps, cooled it to 1400 K in 9 ps and then to 100 K, and relaxed it. r²SCAN at 500 eV (PAW, Γ point, dipole correction) then relaxed it for up to 12 steps, towards 0.12 eV/Å. Atoms tagged 0 stayed where the potentials put them, and those tagged 2 moved as one body. The undoped stacks' and crystalline oxides' values were calculated beforehand in the DFT code, with the same PAW files. A threshold shift is the vacuum step of a blank, which is the same stack with a layer of HfO₂, less this stack's.", "check_against_measurements": "This method missed its check: for six elements, differences between mean shifts were 0.32 V off, where 0.25 was allowed and predicting no change gives 0.44. That supports a large change's direction, and not its size. The other quantities are unchecked. Measured with Ti alone, in other stacks: about +0.25 V for 1 nm of its oxide (Maeng et al., Applied Physics Letters 96, 082905, 2010).", "limits": "There is no silicon channel, gate metal or fixed charge, and the layer was put at the interface by hand. The potentials have no explicit long-range electrostatics. PET-MAD's energies favour large dipoles more than r²SCAN's do, so it probably exaggerates differences between layers. The slab's free faces can set its gap. The melt's height is fixed by an assumed volume for each oxide, which the added thickness mostly repeats.", "note": "This is one small glass. Its step scatters from glass to glass by 0.6 to 1.2 V, depending on the layer, so only the mean of many is a prediction. A state's shares are as the DFT code divides it among the atoms, and another division would give other shares.", "zero_of_the_shifts": "The blank only adds HfO₂ to HfO₂, which should shift nothing, yet its vacuum step lies 0.26 ± 0.05 V from that of the stack with no layer, for an unknown cause. So the zero of these shifts is unsure by about that much, and those from the blank were mostly more negative than the measured ones. This layer's mean shift is negative from the blank and positive from the stack with no layer, so the calculation doesn't show which way it moves a threshold.", "threshold_shift_of_all_cells_V": {"mean": -0.203, "standard_error": 0.084, "cells": 128, "mean_from_the_stack_with_no_layer": 0.062}, "r2SCAN": {"vacuum_step_hafnia_less_silica_eV": -1.72, "slab_gap_eV": 3.474, "highest_filled_state_shares": {"O": 0.93, "Si": 0.03, "Hf": 0.03, "Ti": 0.01, "Mg": 0.01}, "lowest_empty_state_shares": {"O": 0.23, "Si": 0.01, "Hf": 0.03, "Ti": 0.73, "Mg": 0.0}, "threshold_shift_V": 0.722, "largest_force_left_eV_per_angstrom": 0.087, "dopants": {"Mg": {"effective_coordination_number": 4.38, "oxygen_bond_angstrom": 2.041, "share_of_its_oxygens_on_Si": 0.4, "share_of_its_oxygens_on_Hf": 0.53}, "Ti": {"effective_coordination_number": 4.48, "oxygen_bond_angstrom": 1.868, "share_of_its_oxygens_on_Si": 0.17, "share_of_its_oxygens_on_Hf": 0.72}}, "Si_O_Si_bridges": 44, "oxygens_on_one_Si": 8, "O_O_bonds": 0}, "structure_from_the_learned_potentials": {"cell_angstrom": [10.5, 10.5, 29.0], "elements": "O O Si Si Si Si O Si O O O Si O O O O O O O O Si Si Si Si O O O O O O O Si O O O O O O Si O Si O O O Si Si Si Si O O Si Si Si O O O Si O O O O O O Si Si Si O O O O O O Hf O O O Hf O Hf O O Hf Hf O Hf O O O O Hf O Hf Hf O O O O O O O O O O O O O O O O Hf O O Hf Hf O Hf O O O O Hf Hf Hf O Hf Hf Hf Hf O O O O O O Hf O O O O Hf Hf O O Hf O O Ti O Ti O Ti O O Mg Mg Mg O O Mg O Ti O O O", "tags": "01000011111001110101001001000010001001101101101111101111101100010011000011211122222122212221112211222121211111121222211212121221121122211211212111111111111111111111", "positions_angstrom": [[1.488, 1.186, 7.263], [3.633, 1.555, 9.98], [5.208, 3.607, 6.607], [2.001, 6.512, 8.828], [0.108, 1.765, 7.957], [2.524, 10.424, 7.037], [8.835, 3.201, 11.855], [9.346, 2.169, 13.017], [3.782, 3.571, 11.552], [4.259, 1.192, 12.518], [7.94, 1.34, 13.477], [10.142, 4.735, 8.257], [2.964, 9.984, 8.556], [9.897, 8.534, 10.227], [4.633, 9.773, 10.745], [10.138, 2.625, 14.291], [0.076, 7.246, 5.463], [8.957, 8.02, 18.867], [6.92, 10.474, 6.475], [3.927, 9.251, 13.43], [5.449, 0.636, 6.809], [6.545, 5.991, 6.748], [4.263, 5.047, 11.837], [3.738, 6.014, 6.472], [5.057, 3.62, 8.223], [6.734, 3.718, 10.088], [7.717, 6.801, 5.992], [5.443, 2.107, 6.13], [2.614, 6.814, 5.639], [1.752, 9.341, 6.105], [1.865, 7.397, 10.223], [5.653, 4.68, 9.286], [9.348, 0.839, 7.448], [1.266, 7.563, 7.832], [7.534, 7.948, 11.086], [9.539, 5.99, 7.436], [3.376, 6.123, 8.057], [3.081, 5.931, 12.436], [8.156, 4.154, 10.749], [9.103, 8.836, 6.578], [4.702, 10.135, 12.345], [0.205, 1.672, 9.575], [10.342, 3.314, 7.477], [10.096, 0.983, 12.14], [7.826, 6.867, 12.267], [9.23, 7.217, 6.392], [3.37, 2.076, 11.474], [7.814, 10.382, 12.736], [4.784, 5.517, 10.366], [9.18, 4.448, 9.533], [0.72, 1.044, 10.99], [4.172, 0.146, 9.434], [5.827, 5.754, 14.255], [7.723, 5.473, 11.547], [0.799, 8.51, 12.51], [0.933, 6.751, 14.425], [0.9, 8.562, 10.89], [7.96, 9.428, 8.672], [1.798, 1.987, 11.724], [8.031, 10.399, 11.116], [6.523, 4.466, 6.181], [3.907, 4.44, 6.044], [3.986, 0.092, 6.289], [8.357, 9.077, 10.217], [1.427, 7.761, 6.215], [8.323, 10.082, 7.246], [6.755, 6.994, 13.555], [0.792, 0.592, 17.732], [5.176, 6.732, 6.282], [1.083, 5.178, 8.868], [6.45, 5.825, 8.399], [5.37, 0.556, 8.429], [5.902, 3.971, 17.271], [3.674, 8.647, 18.742], [7.531, 4.303, 21.714], [5.456, 4.9, 12.939], [3.98, 1.826, 19.387], [9.249, 5.605, 19.894], [7.532, 8.084, 23.093], [0.537, 6.837, 21.512], [4.032, 4.308, 21.724], [5.782, 5.419, 21.998], [4.03, 8.086, 23.099], [2.268, 0.502, 19.896], [5.782, 0.175, 22.006], [0.532, 4.307, 21.724], [9.282, 1.538, 23.486], [0.578, 3.216, 17.638], [2.281, 1.542, 23.494], [4.032, 2.838, 23.117], [5.782, 1.54, 23.484], [0.234, 7.116, 19.5], [7.48, 6.7, 19.386], [2.274, 9.142, 16.404], [2.282, 9.235, 23.53], [2.282, 3.987, 23.537], [9.332, 0.532, 16.157], [0.368, 5.818, 18.035], [9.278, 3.983, 23.535], [0.535, 9.561, 21.714], [4.024, 1.589, 21.531], [5.736, 0.4, 19.845], [2.28, 6.792, 23.477], [2.56, 1.306, 15.306], [7.53, 1.585, 21.528], [9.351, 0.358, 19.622], [2.331, 3.076, 19.556], [6.045, 7.912, 18.691], [6.239, 9.91, 12.95], [2.77, 5.871, 14.42], [7.793, 2.826, 17.407], [4.02, 6.837, 21.513], [7.556, 1.615, 19.252], [0.534, 8.085, 23.098], [5.784, 9.231, 23.525], [2.282, 0.181, 22.011], [7.532, 9.558, 21.707], [5.278, 9.495, 15.989], [4.251, 5.449, 17.936], [4.03, 9.562, 21.714], [9.597, 9.781, 17.651], [0.532, 2.838, 23.118], [2.285, 4.59, 18.063], [9.283, 6.788, 23.466], [0.595, 1.838, 19.344], [9.282, 5.418, 21.998], [2.281, 5.425, 22.002], [4.232, 6.831, 19.358], [5.786, 5.711, 20.02], [5.785, 3.984, 23.536], [9.255, 2.877, 19.514], [3.903, 0.542, 17.841], [5.78, 6.79, 23.464], [0.534, 1.59, 21.531], [7.532, 2.836, 23.114], [6.333, 4.948, 15.51], [9.484, 5.136, 16.074], [9.28, 9.228, 23.524], [2.289, 5.978, 19.72], [5.491, 9.71, 17.946], [9.283, 0.175, 22.007], [9.916, 8.139, 16.017], [7.53, 6.831, 21.51], [9.248, 4.28, 17.978], [8.725, 9.343, 13.556], [4.58, 6.725, 14.748], [3.816, 2.551, 15.567], [1.396, 10.102, 10.666], [0.191, 6.383, 16.146], [0.84, 8.745, 18.631], [2.313, 9.774, 18.007], [3.345, 3.98, 14.583], [1.998, 5.54, 16.292], [0.47, 1.711, 15.85], [7.584, 1.425, 15.937], [3.423, 10.03, 15.19], [9.25, 6.864, 13.011], [7.378, 0.106, 17.804], [5.567, 8.486, 14.366], [5.776, 2.836, 19.052], [10.145, 8.141, 13.874], [3.677, 3.174, 17.314], [5.656, 2.312, 15.876], [7.41, 5.278, 17.998]]}, "structure_after_r2SCAN": {"cell_angstrom": [10.5, 10.5, 29.0], "elements": "O O Si Si Si Si O Si O O O Si O O O O O O O O Si Si Si Si O O O O O O O Si O O O O O O Si O Si O O O Si Si Si Si O O Si Si Si O O O Si O O O O O O Si Si Si O O O O O O Hf O O O Hf O Hf O O Hf Hf O Hf O O O O Hf O Hf Hf O O O O O O O O O O O O O O O O Hf O O Hf Hf O Hf O O O O Hf Hf Hf O Hf Hf Hf Hf O O O O O O Hf O O O O Hf Hf O O Hf O O Ti O Ti O Ti O O Mg Mg Mg O O Mg O Ti O O O", "tags": "01000011111001110101001001000010001001101101101111101111101100010011000011211122222122212221112211222121211111121222211212121221121122211211212111111111111111111111", "positions_angstrom": [[1.488, 1.186, 7.263], [3.596, 1.539, 9.962], [5.208, 3.607, 6.607], [2.001, 6.512, 8.828], [0.108, 1.765, 7.957], [2.524, 10.424, 7.037], [8.81, 3.23, 11.826], [9.325, 2.197, 12.964], [3.838, 3.554, 11.452], [4.22, 1.183, 12.496], [7.914, 1.367, 13.426], [10.142, 4.735, 8.257], [2.964, 9.984, 8.556], [9.905, 8.593, 10.234], [4.655, 9.762, 10.709], [10.105, 2.661, 14.235], [0.076, 7.246, 5.463], [8.875, 7.992, 18.594], [6.92, 10.474, 6.475], [3.903, 9.195, 13.306], [5.449, 0.636, 6.809], [6.545, 5.991, 6.748], [4.234, 5.05, 11.74], [3.738, 6.014, 6.472], [5.057, 3.62, 8.223], [6.708, 3.713, 10.101], [7.717, 6.801, 5.992], [5.443, 2.107, 6.13], [2.614, 6.814, 5.639], [1.752, 9.341, 6.105], [1.859, 7.425, 10.212], [5.653, 4.68, 9.286], [9.348, 0.839, 7.448], [1.266, 7.563, 7.832], [7.518, 7.999, 11.047], [9.539, 5.99, 7.436], [3.376, 6.123, 8.057], [3.008, 5.888, 12.309], [8.137, 4.175, 10.717], [9.103, 8.836, 6.578], [4.688, 10.136, 12.29], [0.189, 1.704, 9.573], [10.342, 3.314, 7.477], [10.081, 1.004, 12.111], [7.842, 6.904, 12.198], [9.23, 7.217, 6.392], [3.352, 2.083, 11.444], [7.786, 10.413, 12.674], [4.755, 5.559, 10.297], [9.165, 4.444, 9.51], [0.72, 1.079, 10.973], [4.172, 0.146, 9.434], [5.821, 5.77, 14.127], [7.719, 5.52, 11.468], [0.842, 8.608, 12.488], [0.93, 6.756, 14.25], [0.919, 8.612, 10.867], [7.96, 9.428, 8.672], [1.78, 2.044, 11.714], [8.005, 10.46, 11.062], [6.523, 4.466, 6.181], [3.907, 4.44, 6.044], [3.986, 0.092, 6.289], [8.364, 9.118, 10.203], [1.427, 7.761, 6.215], [8.323, 10.082, 7.246], [6.768, 7.014, 13.484], [0.73, 0.569, 17.494], [5.176, 6.732, 6.282], [1.083, 5.178, 8.868], [6.45, 5.825, 8.399], [5.37, 0.556, 8.429], [5.825, 3.942, 17.055], [3.608, 8.643, 18.513], [7.447, 4.306, 21.44], [5.45, 4.948, 12.807], [3.894, 1.819, 19.112], [9.169, 5.592, 19.624], [7.448, 8.087, 22.819], [0.452, 6.84, 21.237], [3.948, 4.312, 21.449], [5.698, 5.423, 21.723], [3.946, 8.09, 22.825], [2.195, 0.49, 19.632], [5.698, 0.179, 21.732], [0.448, 4.311, 21.449], [9.197, 1.541, 23.212], [0.496, 3.173, 17.42], [2.197, 1.546, 23.219], [3.947, 2.842, 22.843], [5.698, 1.543, 23.209], [0.157, 7.088, 19.227], [7.395, 6.68, 19.12], [2.188, 9.08, 16.18], [2.198, 9.238, 23.256], [2.198, 3.991, 23.262], [9.269, 0.477, 15.938], [0.291, 5.777, 17.776], [9.194, 3.986, 23.261], [0.45, 9.565, 21.439], [3.94, 1.593, 21.256], [5.639, 0.391, 19.579], [2.196, 6.796, 23.202], [2.493, 1.278, 15.096], [7.446, 1.588, 21.254], [9.287, 0.342, 19.379], [2.243, 3.065, 19.332], [5.959, 7.87, 18.405], [6.217, 9.952, 12.905], [2.755, 5.87, 14.275], [7.721, 2.789, 17.173], [3.936, 6.841, 21.239], [7.477, 1.601, 18.998], [0.45, 8.088, 22.824], [5.7, 9.234, 23.251], [2.198, 0.184, 21.737], [7.448, 9.561, 21.433], [5.221, 9.519, 15.803], [4.14, 5.441, 17.652], [3.946, 9.566, 21.439], [9.518, 9.752, 17.44], [0.447, 2.841, 22.844], [2.198, 4.545, 17.843], [9.199, 6.791, 23.191], [0.512, 1.815, 19.101], [9.198, 5.422, 21.723], [2.197, 5.428, 21.728], [4.151, 6.812, 19.084], [5.697, 5.692, 19.742], [5.701, 3.988, 23.262], [9.171, 2.857, 19.281], [3.812, 0.521, 17.58], [5.696, 6.794, 23.19], [0.449, 1.593, 21.256], [7.448, 2.839, 22.84], [6.331, 4.927, 15.345], [9.371, 5.064, 15.826], [9.196, 9.232, 23.249], [2.201, 5.966, 19.456], [5.421, 9.696, 17.748], [9.199, 0.178, 21.732], [9.878, 8.082, 15.814], [7.446, 6.835, 21.235], [9.161, 4.244, 17.746], [8.69, 9.357, 13.465], [4.562, 6.717, 14.626], [3.761, 2.509, 15.358], [1.415, 10.153, 10.637], [0.106, 6.275, 15.887], [0.762, 8.739, 18.422], [2.235, 9.752, 17.776], [3.38, 3.975, 14.403], [1.854, 5.351, 16.022], [0.439, 1.675, 15.706], [7.541, 1.42, 15.674], [3.359, 10.004, 15.02], [9.28, 6.899, 12.9], [7.324, 0.065, 17.598], [5.546, 8.47, 14.244], [5.709, 2.821, 18.833], [10.14, 8.195, 13.794], [3.614, 3.125, 17.126], [5.594, 2.291, 15.677], [7.336, 5.236, 17.773]]}, "run_times": ["melt and quench of 2 cells with the learned potential PET-MAD, 64 runs (164 atoms): 3,174 to 5,339 s each on 4 vCPUs (AMD EPYC, Intel Xeon).", "r²SCAN relaxation, 128 runs (164 atoms): 105 to 850 s each on 16 vCPUs (AMD EPYC, Intel Xeon).", "HSE06 single point, 4 runs (164 atoms): 424 to 1,184 s each on 16 vCPUs (AMD EPYC, Intel Xeon)."]}